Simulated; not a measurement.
{"material": "P6₃/mmc Pt₂Si₃(10-10) on I4/mmm Pt₂Si(100)", "family": "joints between two conductors", "design": {"substrate": "Pt2Si", "film": "Pt2Si3", "fit": 1}, "method": "One abrupt interface between two stoichiometric slabs in vacuum, at 0 K, with the film strained to the substrate. Indices are on the axes of each space group's standard setting. Each crystal was relaxed beforehand in r²SCAN+rVV10 in VASP. The learned potential PET-MAD ranked its faces and endings, and with D3 chose the arrangement, and but for magnetic metals and some other magnets set the film's thinning and inner displacements and each slab's far face, which DFT holds as they are. r²SCAN+rVV10 in our DFT code (PAW, 480 eV, dipole correction) relaxed up to 6 Å on each side of the interface, and the same atoms of each slab alone, for up to three pairs of endings. The values are those of the pair with the highest work of separation less the cost of its two cuts, which is the potential's less what the bare slabs gain in DFT.", "check_against_measurements": {"summary": "The works were compared with published values for 30 pairs. The 6 pairs of solid elements, whose values rest on estimated surface energies, were 0.27 J/m² off (root mean square), but the 24 of a metal on a carbide, nitride or boride, mostly measured as liquid drops and then raised by 28% (the median by which the solid metals' calculated surface energies exceed their liquids' measured surface tensions), were 1.3 J/m² too high on average, and their differences hardly beat predicting none (1.15 against 1.26 J/m²). The work functions of 41 faces, nearly all of elements, were 0.31 eV off, and 0.11 eV too low on average. Works between other compounds, and the distance, are unchecked. About a fifth of the library was added after this comparison: most of its magnets, ordered alloys and semimetals, every crystal of over 24 atoms, and those with Pr, Nd or a noble gas.", "properties": {"work of separation": {"bar": "missed, with an error in a change of 1.18 J/m², against a bar of 0.45 and 1.44 for predicting no change", "least_change_taken_as_resolved": "1.45 J/m²"}, "contact potential": {"bar": "missed, with an error in a change of 0.41 eV, against a bar of 0.30 and 0.82 for predicting no change", "least_change_taken_as_resolved": "0.45 eV"}}}, "warnings": ["Nothing tests how far the two crystals would react in time, or whether this interface could be grown. Other faces, endings or oxygen contents can give very different values."], "substrate": {"formula": "Pt2Si", "space_group": "I4/mmm", "lattice_lengths_A": [3.938, 3.938, 5.954], "face": "(100)", "cells_in_the_ending": 1, "outer_planes_before_relaxing": "Pt₂Si, Pt₂Si at 2.0 Å", "on_the_relaxed_bare_face": "each element's outermost atom lies at a depth of 0.0 Å for Si and 0.1 Å for Pt", "bare_work_function_eV": 5.32}, "film": {"formula": "Pt2Si3", "space_group": "P6_3/mmc", "lattice_lengths_A": [3.903, 3.903, 12.003], "face": "(10-10)", "cells_in_the_ending": 1, "outer_planes_before_relaxing": "Si, Pt₂Si₂ at 1.1 Å, Pt₂Si₂ at 2.3 Å (the cut goes through a plane of Si₂, and leaves it partly filled, with Si)", "on_the_relaxed_bare_face": "each element's outermost atom lies at a depth of 0.0 Å for Si and 0.8 Å for Pt", "note": "The lattice lengths are the unstrained crystal's, and the bare levels the strained film's.", "bare_work_function_eV": 4.97}, "fit": "1 cell of Pt₂Si₃(10-10) on 2 of Pt₂Si(100), with [1-210] along [010], in 46.9 Å² and 76 atoms; the film is strained by +0.9% and −0.8% in the plane and −0.1% along its normal", "values": {"work_of_separation_J_per_m2": 2.5, "shortest_distance_across_A": 2.31, "contact_potential_eV": -0.35}, "standard_errors": {}, "definitions": {"work_of_separation_J_per_m2": "The energy to part the interface into two relaxed slabs, with the film still strained.", "shortest_distance_across_A": "The shortest distance between an atom of the substrate and one of the film.", "contact_potential_eV": "The film's work function less the substrate's, on the bare faces that join."}, "search": ["the learned potential PET-MAD, with D3's dispersion, relaxed 32 placings, and has a work of separation of 2.66 J/m² for this one", "Pt₂Si ends, before relaxing and in one cell of its face, in Pt₂Si, Pt₂Si at 2.0 Å", "Pt₂Si₃ ends, before relaxing and in one cell of its face, in Si, Pt₂Si₂ at 1.1 Å, Pt₂Si₂ at 2.3 Å (the cut goes through a plane of Si₂, and leaves it partly filled, with Si)"], "other_endings": [], "bonding": "shortest distance across 2.31 Å (Si–Pt, the film's atom first); contacts within 1.17 times their covalent radii and 0.7 Å of both atoms' shortest: Si–Pt 12.8 per nm² at 2.31–2.75 Å, Si–Si 4.3 per nm² at 2.38–2.42 Å, Pt–Si 4.3 per nm² at 2.53–2.83 Å, Pt–Pt 8.5 per nm² at 2.85–3.07 Å", "structure": {"cell_A": [[3.938, 0.0, 0.0], [0.0, 11.909, 0.0], [0.0, 0.0, 38.4]], "symbols": "Pt Pt Si Pt Pt Si Pt Pt Si Pt Pt Si Pt Pt Si Pt Pt Si Pt Pt Si Pt Pt Si Pt Pt Si Pt Pt Si Pt Pt Si Pt Pt Si Si Pt Pt Si Si Pt Pt Si Si Si Si Pt Pt Si Si Pt Pt Si Si Si Si Pt Pt Si Si Pt Pt Si Si Si Si Pt Pt Si Si Pt Pt Si Si Si", "substrate_atoms": 36, "positions_from_the_learned_potential_A": [[3.94, 1.57, 7.35], [3.94, 4.38, 7.36], [1.97, 2.98, 7.28], [1.97, 4.48, 9.3], [1.97, 1.47, 9.29], [0.0, 0.0, 9.17], [0.0, 1.48, 11.23], [3.94, 4.47, 11.23], [1.97, 2.98, 11.23], [1.97, 4.42, 13.24], [1.97, 1.54, 13.24], [0.0, 0.05, 13.2], [0.0, 1.59, 15.22], [0.0, 4.43, 15.23], [1.97, 3.0, 15.35], [1.97, 4.42, 17.4], [1.97, 1.55, 17.42], [0.01, 11.89, 16.94], [3.94, 7.52, 7.35], [3.94, 10.33, 7.36], [1.97, 8.93, 7.28], [1.97, 10.44, 9.3], [1.97, 7.43, 9.29], [0.0, 5.96, 9.17], [0.0, 7.44, 11.23], [3.94, 10.43, 11.23], [1.97, 8.93, 11.23], [1.97, 10.47, 13.15], [1.97, 7.39, 13.15], [0.0, 5.91, 13.18], [3.94, 7.42, 15.08], [0.0, 10.38, 15.04], [1.97, 8.91, 15.07], [1.98, 10.51, 16.93], [1.97, 7.34, 17.01], [3.94, 5.98, 17.03], [2.0, 2.74, 31.12], [0.03, 1.38, 30.41], [0.03, 4.09, 30.42], [0.03, 6.48, 30.38], [0.03, 10.91, 30.38], [2.0, 10.05, 29.33], [2.0, 7.33, 29.32], [2.0, 4.94, 29.33], [2.0, 0.53, 29.33], [0.03, 2.72, 28.15], [0.03, 8.69, 28.31], [2.0, 1.38, 27.07], [2.0, 4.07, 27.09], [2.0, 6.49, 27.09], [2.0, 10.87, 27.09], [0.03, 10.03, 25.99], [0.03, 7.33, 25.98], [0.03, 4.92, 25.99], [0.03, 0.53, 25.98], [2.0, 2.72, 24.84], [2.0, 8.68, 24.87], [0.02, 1.35, 23.72], [0.04, 4.03, 23.71], [0.04, 6.42, 23.77], [0.02, 10.84, 23.7], [1.99, 10.01, 22.53], [2.01, 7.3, 22.74], [2.01, 4.88, 22.62], [1.99, 0.53, 22.61], [0.03, 2.88, 21.4], [0.03, 8.52, 21.68], [2.0, 1.52, 20.43], [1.99, 4.24, 20.32], [2.0, 6.61, 20.45], [1.98, 11.02, 20.37], [0.01, 10.46, 19.02], [0.03, 7.56, 19.37], [0.02, 4.97, 19.17], [0.03, 1.01, 19.13], [1.99, 8.95, 18.72]], "relaxed_positions_A": [[3.94, 1.57, 7.35], [3.94, 4.38, 7.36], [1.97, 2.98, 7.28], [1.97, 4.48, 9.3], [1.97, 1.47, 9.29], [0.0, 0.0, 9.17], [0.0, 1.48, 11.23], [3.94, 4.47, 11.23], [1.97, 2.98, 11.23], [1.97, 4.43, 13.24], [1.97, 1.53, 13.25], [0.0, 0.04, 13.19], [-0.0, 1.58, 15.22], [0.0, 4.43, 15.22], [1.97, 3.0, 15.35], [1.97, 4.39, 17.4], [1.97, 1.53, 17.4], [0.0, 11.93, 16.96], [3.94, 7.52, 7.35], [3.94, 10.33, 7.36], [1.97, 8.93, 7.28], [1.97, 10.44, 9.3], [1.97, 7.43, 9.29], [0.0, 5.96, 9.17], [0.0, 7.44, 11.23], [3.94, 10.43, 11.23], [1.97, 8.93, 11.23], [1.97, 10.44, 13.17], [1.97, 7.42, 13.17], [-0.0, 5.92, 13.19], [3.94, 7.42, 15.1], [0.0, 10.42, 15.06], [1.97, 8.91, 15.13], [1.97, 10.55, 16.96], [1.97, 7.27, 17.01], [3.94, 5.93, 17.04], [2.0, 2.73, 31.15], [0.03, 1.38, 30.43], [0.03, 4.09, 30.45], [0.03, 6.47, 30.41], [0.03, 10.9, 30.41], [2.0, 10.04, 29.35], [2.0, 7.33, 29.34], [2.0, 4.94, 29.36], [2.0, 0.53, 29.35], [0.03, 2.72, 28.18], [0.03, 8.69, 28.33], [2.0, 1.37, 27.1], [2.0, 4.07, 27.11], [2.0, 6.49, 27.11], [2.0, 10.86, 27.11], [0.03, 10.03, 26.01], [0.03, 7.32, 26.01], [0.03, 4.92, 26.01], [0.03, 0.52, 26.01], [2.0, 2.72, 24.87], [2.0, 8.67, 24.89], [0.02, 1.34, 23.76], [0.04, 4.02, 23.73], [0.05, 6.41, 23.79], [0.01, 10.85, 23.72], [1.97, 10.0, 22.55], [2.02, 7.3, 22.75], [2.01, 4.89, 22.63], [1.99, 0.52, 22.63], [0.03, 2.91, 21.4], [0.03, 8.53, 21.64], [2.01, 1.52, 20.46], [2.0, 4.22, 20.35], [2.0, 6.59, 20.45], [1.98, 11.03, 20.38], [0.01, 10.45, 19.02], [0.03, 7.56, 19.36], [0.03, 4.94, 19.2], [0.03, 1.0, 19.18], [1.99, 8.92, 18.63]], "largest_force_eV_per_A": 0.029}, "run_times": ["structure search with the learned potential PET-MAD and D3 (76 atoms): 205 s on 16 vCPUs (AMD EPYC).", "r²SCAN+rVV10 relaxation of a slab in our DFT code, 3 runs (36 to 76 atoms): 38 to 103 s each on 16 vCPUs (AMD EPYC).", "r²SCAN+rVV10 single point of a slab in our DFT code, 3 runs (36 to 76 atoms): 37 to 114 s each on 16 vCPUs (AMD EPYC)."]}